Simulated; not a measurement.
{"formula": "CsH", "space_group": "Fm-3m", "property": "effective masses", "method": {"name": "r²SCAN+rVV10 without spin–orbit coupling or phonons, as the bare bands' conductivity masses, averaged over each edge's carriers at 300 K", "program": "The DFT code and BoltzTraP2 26.3.1", "known_error": "In our tests against HSE06 with spin–orbit coupling, r²SCAN's mean masses were 8% off for the electrons of 12 semiconductors and 13% off for the holes of nine, which were mostly too light."}, "notes": ["The distance to the next band is the least at one k-point, among the states within 0.1 eV of the edge.", "The remaining notes are on the crystal's structure and ground state.", "A real form can lie above another if it is made at high pressure or temperature. DFT can also misrank two forms, as r²SCAN puts rutile above anatase, and hcp Co above bcc.", "The gap in r²SCAN+rVV10 is typically 20 to 30% too narrow, by our tests."], "values": {"electron_mass_mₑ": 0.47, "electron_density_of_states_mass_mₑ": 1.2, "effective_density_of_conduction_states_at_300_K_per_cm3": 3.2e+19, "conduction_bottom_at": "L", "distance_to_the_next_conduction_band_eV": 2.53, "hole_mass_mₑ": 0.77, "hole_density_of_states_mass_mₑ": 1.9, "effective_density_of_valence_states_at_300_K_per_cm3": 6.5e+19, "valence_top_at": "L", "distance_to_the_next_valence_band_eV": "over 3"}, "structure": {"cell": {"a": 6.288}, "sites": [["Cs", "4a", 0, 0, 0], ["H", "4b", 0.5, 0.5, 0.5]], "relaxed_in": "r²SCAN+rVV10", "starting_structure": "a measured one from the Crystallography Open Database"}, "ground_state": {"method": "r²SCAN+rVV10", "program": "dft", "energy_above_hull_meV_per_atom": 6, "magnetic_order": "none"}, "notes_on_the_results": {"notes": ["Holes, whose edge lies at L: 0.77 mₑ in all directions. Their density-of-states mass, with all bands and valleys, is 1.88 mₑ. At the edge's own wavevector, the next band lies 8.20 eV lower. Among the states within 0.1 eV of the edge, that vertical distance falls to about 8.09 eV.", "The remaining notes are on the crystal's structure and ground state.", "The crystal lies 6 meV per atom above another structure of this formula, one from the Materials Project in space group Pm-3m."]}, "run_times": {"this_property": ["r²SCAN+rVV10 single point with band energies, 6 runs (2 atoms, 5×5×5 k-mesh): from 4 s (bands at 35 k-points) to 6 s (bands at 67 k-points) on 4 vCPUs (AMD EPYC), summing to 29 s.", "BoltzTraP2, band interpolation and Boltzmann transport (2 atoms, 2 bands, 192 irreducible k-points): 13 s on 4 vCPUs (AMD EPYC).", "Together these used 2.8 vCPU-minutes."]}}